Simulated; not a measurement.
{"formula": "Ag2MgGeO4", "space_group": "I-4", "property": "point defect", "of": {"defect": "Mg vacancy"}, "method": {"name": "r²SCAN supercell at one k-point, searched from several starting structures in PBEsol, corrected for its size, and set against HSE06's band edges", "program": "VASP 6.6.1, with our DFT code for the band edges and the permittivity, our DFT code for the search for higher spins, and pydefect 0.10.1 for the correction", "known_error": "This sort of defect wasn't checked systematically, but donors' levels deeper than 0.1 eV were 0.4 eV from measured ones on average, and anion vacancies' 0.6 eV; formation energies were 0.5 eV off for Schottky and Frenkel pairs, nearly all in halides, and a like calculation of neutral oxygen vacancies was 0.8 eV off."}, "notes": ["Charges from +2 to −2 were calculated, in a supercell of 64 atoms whose images lie 10.1 Å apart. There, at one mean-value k-point, away from Γ, VASP relaxed 23 defect structures with PBEsol, and then, with r²SCAN, the best at each charge that the defect held. A relaxation stops, often at its first step in the second functional, once it is predicted to gain under 4 meV more in the first or 8 meV in the second, and that gain is counted. One that runs out of steps may have up to 50 meV left. The size correction (after Kumagai and Oba) uses a static permittivity of 8.4 to 12.4 by axis.", "At a charge of 0 or above, the vacancy's holes can bond the anions around it in many ways. So further starting structures brought those anions together, or moved one towards the empty site. The most promising new structures, if any, were also relaxed in r²SCAN, and count where it finds them clearly lower. A still lower one isn't ruled out.", "The remaining notes are on the crystal's structure and ground state.", "r²SCAN puts Cu's and Ag's filled d levels too high, so such a compound's gap is typically 0.8 to 1.5 eV too narrow, and can close."], "caution": "Some of these results are doubtful; see the notes after them.", "structure": {"cell": {"a": 5.054, "c": 8.599}, "sites": [["Ag", "2a", 0, 0, 0], ["Ag", "2c", 0, 0.5, 0.25], ["Mg", "2b", 0, 0, 0.5], ["Ge", "2d", 0, 0.5, 0.75], ["O", "8g", 0.1624, 0.2665, 0.6324]], "relaxed_in": "r²SCAN", "starting_structure": "a calculated one from the Alexandria database"}, "values": {"host_band_gap_eV": 1.98, "stable_charges": null, "transition_levels": [{"charges": "0/-1", "above_valence_band_eV": null, "below_conduction_band_eV": null}, {"charges": "-1/-2", "above_valence_band_eV": null, "below_conduction_band_eV": null}], "formation_energy_with_fermi_level_at_valence_band_top_eV": {"0": null, "-1": null, "-2": 4.92}, "formation_energy_with_fermi_level_in_mid_gap_eV": null, "growth_for_these_energies": {"chemical_potentials_from_elements_at_0_K_eV": {"Mg": -5.88}, "in_equilibrium_with": ["the phases into which the crystal would decompose, in its place", "solid Ag₄GeO₄ (structure by analogy)", "solid Mg₂GeO₄ from the Materials Project", "solid Ag₅GeO₄ from the Materials Project", "solid MgGeO₃ from the Materials Project"]}, "unpaired_electrons": {"0": null, "-1": null, "-2": 0}}, "ground_state": {"method": "r²SCAN", "program": "our DFT code", "energy_above_hull_meV_per_atom": 42, "magnetic_order": "none"}, "notes_on_the_results": {"notes": ["Aligned by the mean electrostatic potential, HSE06's valence-band top lies 0.87 eV below r²SCAN's, and its conduction-band bottom 0.34 eV above r²SCAN's, whose gap is 0.78 eV with the supercell's settings. Unless it is said below, a deep level stays put while those edges move, so its depth changes by that edge's shift.", "At a charge of −2, its 4 nearest O (at first 1.95 Å away) move by under 0.05 Å on average. At a charge of −1, with one unpaired electron and 72% of the atoms' spin on four Ag and four O, its 4 nearest O (at first 1.95 Å away) move by under 0.05 Å on average. At a charge of 0, with two unpaired electrons and 63% of the atoms' spin on four Ag and four O, its 4 nearest O (at first 1.95 Å away) move by under 0.05 Å on average.", "By these energies the crystal can't form from O₂ at 1000 K and 1 bar (−1.10 eV for O), so, of the growths that its competing phases allow, the one that needs the least of that gas is taken, whether or not it is the best. These energies put the crystal 42 meV per atom above its competing phases of other formulas, so it is taken as level with them, which narrows the chemical potentials' range or fixes them.", "Where a closed shell's last filled and first empty orbitals lay close in energy and were at least partly localised, our DFT code relaxed it in r²SCAN both without spin and as a triplet. For the charge of 0, where they lay 0.09 eV apart, the triplet was then relaxed in VASP too, and there it lies 0.10 eV lower than the closed shell, and so takes its place. So the spin at 0 is unsure in r²SCAN. No state with opposed spins and no net moment was sought.", "This method gives each carrier all of its band edge's move from r²SCAN to HSE06, or none of it, though a carrier may really take a part. Carriers that several atoms near the defect share are given none, which may leave the calculated state too low at a charge of +2, +1, 0 and −1. So the energy at a charge of +2, +1, 0 or −1 turns on that, and isn't settled. That leaves the list of stable charges, the formation energy in mid-gap and the levels (0/−1) and (−1/−2) unsettled.", "These numbers aren't settled, and are only for information. The charges that came out stable are 0, −1 and −2.", "Each charge's spin was chosen at a k-point that splits degenerate levels, and in PBEsol unless another came close there or a triplet was run as above, so a higher one may be the true one.", "Separate calculations, on this crystal or similar ones, suggest that, at a charge of +1 or −1, the vacancy may have a lower structure than this search found, in which an atom of another element has left its own site for the empty one. So the values that this is estimated to change most aren't given, and others may be off by some tenths of an eV. The other values and notes are for the structures that were found, which may persist behind a barrier that wasn't calculated.", "At one or more charges, the potentials at the distant atoms, on which the correction for the supercell's size is aligned, disagree among themselves. So that correction is unusually uncertain there, and the values that it's likeliest to spoil aren't given."]}, "run_times": {"this_property": ["Our DFT code, r²SCAN single point (8 atoms, 75 k-points): 3 s on 4 vCPUs (AMD EPYC 9R05).", "Our DFT code, HSE06 single point with band energies (8 atoms, 128 k-points, bands at 1 k-point): 35 s on 16 vCPUs (Intel Xeon).", "Our DFT code, r²SCAN single point with band energies (8 atoms, 6×6×6 k-mesh, bands at 4 k-points): 6 s on 4 vCPUs (Intel Xeon 6975P-C).", "Our DFT code, r²SCAN DFPT Γ-point phonons, permittivity and Born charges with their ground state (8 atoms, 6×6×6 k-mesh, further k-points of its own for the field's response): 1.9 min on 4 vCPUs (AMD EPYC 9R45).", "pydefect, finite-size charge corrections, 30 runs: 2 to 5 s each on 4 vCPUs, summing to 75 s.", "Our DFT code, r²SCAN relaxation of a supercell's atoms, to compare its spins, 2 runs (63 atoms, 1 k-point): 3.2 min (3 steps) and 9.5 min (spin-polarised, 6 steps) on 4 vCPUs (Intel Xeon).", "Its runs, timed or not, include those on the perfect crystal, and any on an element, but not those behind its hull of competing phases."]}}